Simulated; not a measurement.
{"formula": "Li4AgCl5", "space_group": "P3m1", "property": "relaxed structure and formation energy", "method": {"name": "r²SCAN", "program": "dft", "known_error": "On oxides and halides in our tests, it missed measured formation enthalpies by 0.07 eV per atom and volumes by 1% on average. Its competing phases and elements may have used any of our builds. Put on one zero, their energies agreed within 0.13 meV per atom in nine of ten, but about one magnetic run in fifty ended in another state."}, "notes": ["A learned potential took the relaxation's first steps, and DFT finished it. No distortion of lower symmetry was looked for, except any that an order of spins or orbitals brings, so the crystal may be unstable against one.", "The hull is built from a list of measured and predicted phases of these elements, in the same method. Most of those were relaxed by a learned potential and then loosely by DFT, which in a few left the potential's cell as it was.", "In our tests the cohesive energies of 22 transition metals missed by 0.4 eV per atom on average, and a compound carries its elements' errors in proportion.", "A label such as Li1 counts that element's sites, in the structure's order.", "The formation energy is relative to bcc Li, fcc Ag and Cl₂ molecules.", "Our list of phases has no other structure of this formula, so none was compared.", "r²SCAN puts Cu's and Ag's filled d levels too high, so such a compound's gap is typically 1 to 2 eV too narrow, and can close."], "structure": {"cell": {"a": 3.926, "c": 32.395}, "sites": [["Li", "1a", 0, 0, 0], ["Li", "1a", 0, 0, 0.1915], ["Li", "1a", 0, 0, 0.3834], ["Li", "1a", 0, 0, 0.5752], ["Li", "1a", 0, 0, 0.7878], ["Li", "1b", "1/3", "2/3", 0.0956], ["Li", "1b", "1/3", "2/3", 0.2875], ["Li", "1b", "1/3", "2/3", 0.4793], ["Ag", "1b", "1/3", "2/3", 0.6762], ["Ag", "1b", "1/3", "2/3", 0.8883], ["Cl", "1a", 0, 0, 0.1188], ["Cl", "1a", 0, 0, 0.3106], ["Cl", "1a", 0, 0, 0.5025], ["Cl", "1a", 0, 0, 0.7146], ["Cl", "1a", 0, 0, 0.9269], ["Cl", "1b", "1/3", "2/3", 0.0229], ["Cl", "1b", "1/3", "2/3", 0.2147], ["Cl", "1b", "1/3", "2/3", 0.4065], ["Cl", "1b", "1/3", "2/3", 0.5977], ["Cl", "1b", "1/3", "2/3", 0.8099]], "relaxed_in": "r²SCAN", "before_relaxation": {"source": "a calculated one from the Alexandria database", "space_group": "P3m1", "cell": {"a": 3.987, "c": 32.566}, "sites": [["Li", "1a", 0, 0, 0], ["Li", "1a", 0, 0, 0.191], ["Li", "1a", 0, 0, 0.3836], ["Li", "1a", 0, 0, 0.5755], ["Li", "1a", 0, 0, 0.7885], ["Li", "1b", "1/3", "2/3", 0.0953], ["Li", "1b", "1/3", "2/3", 0.2871], ["Li", "1b", "1/3", "2/3", 0.4795], ["Ag", "1b", "1/3", "2/3", 0.677], ["Ag", "1b", "1/3", "2/3", 0.8891], ["Cl", "1a", 0, 0, 0.1179], ["Cl", "1a", 0, 0, 0.3102], ["Cl", "1a", 0, 0, 0.5022], ["Cl", "1a", 0, 0, 0.7146], ["Cl", "1a", 0, 0, 0.9263], ["Cl", "1b", "1/3", "2/3", 0.0223], ["Cl", "1b", "1/3", "2/3", 0.2138], ["Cl", "1b", "1/3", "2/3", 0.4063], ["Cl", "1b", "1/3", "2/3", 0.5979], ["Cl", "1b", "1/3", "2/3", 0.8102]]}}, "values": {"formation_energy_eV_per_atom": -1.769, "energy_above_hull_meV_per_atom": 16, "cohesive_energy_eV_per_atom": 3.34, "band_gap_eV": 2.66, "gap_is_direct": true, "least_direct_gap_eV": 2.66, "density_g_per_cm3": 2.4, "volume_Å3_per_atom": 21.62, "magnetic_order": "none", "dimensions_of_bonding": 3, "is_polar": true, "nearest_neighbours_Å": {"Li–Cl": 2.36, "Ag–Cl": 2.54}, "neighbours": {"Li1, Li2, Li3, Li4, Li5, Li6, Li7 and Li8": "4 Cl at 2.36 to 2.39 Å [LiCl₄ tetrahedron]", "Ag1 and Ag2": "4 Cl at 2.54 to 2.59 Å [AgCl₄ tetrahedron, angles 99 to 119°]", "Cl1, Cl2, Cl3, Cl6, Cl7 and Cl8": "4 Li at 2.36 to 2.39 Å", "Cl4 and Cl5": "1 Li at 2.37 Å and 3 Ag at 2.59 Å", "Cl9 and Cl10": "3 Li at 2.38 Å and 1 Ag at 2.54 Å"}, "shortest_distances_of_other_pairs_Å": {"Li–Li": 3.84, "Ag–Ag": 3.93, "Li–Ag": 3.97}, "lowest_mixture_of_other_formulas": [{"formula": "LiCl", "space_group": "Fm-3m", "share_of_atoms": 0.8, "formation_energy_eV_per_atom": -2.071, "structure_is_from": "the Materials Project"}, {"formula": "AgCl", "space_group": "Fm-3m", "share_of_atoms": 0.2, "formation_energy_eV_per_atom": -0.642, "structure_is_from": "the Materials Project"}], "energy_above_that_mixture_meV_per_atom": 16}, "notes_on_the_results": {"notes": ["Through its 4 Cl, each Li shares corners with 6 to 12 Li (Li–Cl–Li 108 to 111°) and 0 to 6 Ag. Through its 4 Cl, each Ag shares corners with 6 Li and 6 Ag (Ag–Cl–Ag 99°).", "The relaxed crystal is itself among the listed phases, one from Alexandria.", "No moments survive from a start with parallel spins.", "The band gap is direct, at Γ."]}, "run_times": {"relaxation_and_ground_state": ["The learned potential PET-MAD, first guess at the structure, which DFT may not use (20 atoms): 24 s on 4 vCPUs (AMD EPYC).", "r²SCAN single point, 2 runs (20 atoms): 29 s (36 k-points, spin-polarised) and 33 s (144 k-points) on 4 vCPUs (Intel Xeon).", "r²SCAN relaxation (20 atoms, 36 k-points, 4 steps): 9 s on 16 vCPUs (Intel Xeon).", "r²SCAN single point with band energies (20 atoms, 36 k-points, bands at 26 k-points): 13 s on 16 vCPUs (Intel Xeon).", "r²SCAN single point with band energies (20 atoms, 36 k-points, bands at 6 k-points): 18 s on 4 vCPUs (Intel Xeon).", "Together these used 13 vCPU-minutes."]}}